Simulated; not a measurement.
{"property": "core-level binding energies and their shifts (XPS)", "surface": "amorphous SiO₂ with 4.1 F per nm²", "species": "IMe (1,3-dimethylimidazol-2-ylidene), adsorbed whole. 1 of its C is bonded to 1 Si of the surface.", "structure_from": "r²SCAN+rVV10 in our DFT code relaxed it, after a search with a learned potential. It's the lowest structure found in which the adsorbate stays whole, and its reactions, which may lead lower, weren't searched for. In that functional it lies at -1.57 eV from the clean slab and the free adsorbate.", "series": ["Core levels after adsorption of IMe on amorphous SiO₂, changing how the surface is ended"], "slab": "The slab was cut from a glass that the learned potential PET-MAD-S 1.6 quenched from the melt, and that r²SCAN+rVV10 relaxed to zero stress. Its lower part is held, and the cut bonds there are capped with H or OH. That potential chose which silanols to condense, and annealed the top, and r²SCAN+rVV10 then chose among several forms. F took the place of every silanol's OH, and one Si bears two. Here its cell has 54 O, 29 Si, 14 H, 6 F, 5 C and 2 N in all, on 1.45 nm², which makes 0.69 of the added species per nm². This is one patch of 1.5 nm² of one glass, whose sites differ from each other and from other patches'. It has strained small rings, and hollows about 5 Å deep. Its highest filled level lies at its back. The clean face is metastable, as a rearranged form of a slab of 95 atoms lies about 1.6 eV lower in r²SCAN+rVV10.", "definition": "A binding energy is the energy that takes one electron out of that atom's core shell, with the other electrons relaxed and the nuclei held, as in the main line of an X-ray photoelectron spectrum (XPS). It counts from the clean face's vacuum level, with the substrate's own lines held where they are on the clean face, as spectra are aligned in practice. A measured spectrum counts from the sample's Fermi level, and so lies several eV lower, so it's the distances between the lines here, the substrate's included, that compare with one. A shift is this line less the other, so that a positive one is a higher binding energy. Its initial-state part is the change in the depth of the shell's Kohn–Sham level without a hole, and its final-state part is the rest, which is negative where the hole is better screened. Satellites, multiplets and vibrations are left out.", "method": "Plane-wave PAW DFT in VASP 6.6.1, in r²SCAN, HSE06 and PBEsol, all on that one structure, with a cutoff of 450 eV, real-space projectors, Gaussian smearing of 0.05 eV, the Γ point, and the Coulomb kernel cut off across the vacuum. The PAW files are O, Si_GW, H, F, C and N_GW. Each energy is the difference of two self-consistent total energies, with and without the hole (ΔSCF). The hole is spherical and has no spin, and the rest of the core is frozen. The runs have no spin. The electron leaves the slab. Our own classical correction turns the thin slab, with a hole in every cell, into a thick solid with one hole. It treats the hole as a charge in a layered dielectric (after Komsa and Pasquarello, Phys. Rev. Lett. 110, 095505, 2013), whose permittivity is the slab's own answer to a field in r²SCAN. With a hole the bands' fillings are held, with few or no empty bands, so VASP's warnings of too few bands and of their order are expected. The energy is minimised until a step gains under 3 meV, or for at most 16 steps (twice, if those still gain over 30), in PBEsol from the ground state's orbitals, and then in each other functional from the last one's. That aims at the state which grows out of the ground state, though where the hole pulls an empty level down, electrons can drift into it. Charges are Bader's, from critic2, and count the hole's own. They're only a rough guide to a shift, since a hole makes its atom's basin swell, and the border between two atoms of one element moves easily. So a species' gain of Bader electrons overstates what the hole draws from the slab, most of all where its atom is bonded to the surface. A bond here is a distance within about 0.4 Å of the sum of two covalent radii.", "scale": "The calculation gives only differences, so each functional is made to match one measured line of each element, which no shift depends on: C 1s at 290.84 eV in CH4 gas (as given by Wang and Chong, 2025); N 1s at 405.52 eV in NH3 gas (as given by Jana and Herbert, 2023); Si 2p3/2 at 107.1 eV in SiH4 gas (our estimate from the 107.3 eV that Ozaki et al., 2016 give for Si 2p, which we take for the doublet's centre); O 1s at 539.9 eV in H2O gas (as given by Ozaki et al., 2016).", "known_errors": "Our lab check was on OH, water and small molecules on oxides, half of them on TiO₂. r²SCAN missed 14 measured shifts between two lines of one element in one sample by 0.30 eV on average, or 11% of their mean size (HSE06 by 0.31 eV and PBEsol by 0.29 eV), and by 1.1 at most, and had the right sign in 14 of the 14 of 0.2 eV or more. It missed 4 distances between lines of unlike elements by 0.34 eV on average, or 0.16% (HSE06 by 0.26 eV and PBEsol by 0.53 eV), and by 0.5 at most. That met our own marks. It had no case like this one, with such a species on this sort of substrate, so these values' errors may be larger. On the molecules by which we chose the PAW files, r²SCAN's shifts differed on average from those of all-electron PySCF, whose whole core relaxes, by 0.05 eV for C (1%; 10 molecules; 0.03 eV in the final-state part alone), 0.04 eV for N (1%; 8 molecules; 0.02 eV in the final-state part alone), 0.18 eV for Si (7%; 6 molecules; 0.11 eV in the final-state part alone) and 0.03 eV for O (2%; 8 molecules; 0.05 eV in the final-state part alone). In tests on a few insulators and semiconductors, a line moved by 0.03 eV on average and 0.16 at most with the holes twice as far apart, at the same coverage (21 holes, in PBEsol); by 0.03 eV on average and 0.10 at most with a thicker slab (9 holes, in PBEsol); by 0.01 eV on average and 0.08 at most with a finer k-mesh (15 holes, in PBEsol); by 0.03 eV on average and 0.13 at most with a cutoff of 600 eV and exact projectors (9 holes, in r²SCAN). Between our thin slabs of one compound, the distance of the substrate's own lines from each other varies by up to about 0.4 eV (0.7 in SrTiO₃). No shift of a surface species from a free molecule was checked against measurements, and such a one also has the error of the face's vacuum level. The lines are for this coverage, and include the field of the species in the other cells. In three PBEsol tests outside metals, a quarter of the coverage moved a line by 0.14 to 0.37 eV, or 14 to 27% of the species' change to the vacuum level. A line also depends on its structure: bonds 0.02 Å shorter moved one molecule's Hf 4f by 0.22 eV.", "substrate": {"about": "Its own lines are of a hole on one atom near the clean slab's middle, which is only 5 Å under its outermost atoms, moved by their initial-state shifts to the mean of that element's atoms there.", "binding_energy_eV": {"Si 2p3/2": {"r²SCAN": 109.51, "HSE06": 109.57, "PBEsol": 109.25}, "O 1s": {"r²SCAN": 538.8, "HSE06": 538.8, "PBEsol": 538.77}}, "standard_deviation_of_those_atoms'_levels_in_r²SCAN_eV": {"Si": 0.17, "O": 0.17}, "electronic_permittivity_in_the_slab's_middle_in_r²SCAN": 2.3, "change_of_the_vacuum_level_from_the_clean_face's_in_r²SCAN_eV": -0.9}, "lines": [{"line": "C 1s", "atom": "C1", "which_is": "C in IMe, bonded to 2 N, and to Si of the surface", "atoms_like_it_with_itself": 1, "bond_lengths_ang": {"N": [1.35, 1.36], "surface Si": [2.01]}, "height_over_the_clean_face's_outermost_heavy_atom_ang": -1.4, "binding_energy_eV": {"r²SCAN": 292.26, "HSE06": 292.45, "PBEsol": 292.29}, "shifts": [{"from": "free IMe's C bonded to 2 N", "eV": {"r²SCAN": 2.21, "HSE06": 2.21, "PBEsol": 2.11}, "initial-state_part_in_r²SCAN_eV": 3.14, "final-state_part_in_r²SCAN_eV": -0.93}], "in_r²SCAN": {"bader_charge_without_and_with_the_hole_e": [0.61, -0.22], "species'_gain_of_bader_electrons_with_the_hole": 0.18, "correction_for_the_hole's_images_already_included_eV": 2.22}}, {"line": "N 1s", "atom": "N2", "which_is": "N in IMe, bonded to 3 C", "atoms_like_it_with_itself": 2, "bond_lengths_ang": {"C": [1.36, 1.37, 1.46]}, "height_over_the_clean_face's_outermost_heavy_atom_ang": -0.8, "binding_energy_eV": {"r²SCAN": 407.28, "HSE06": 407.35, "PBEsol": 407.32}, "shifts": [{"from": "free IMe's N bonded to 3 C", "eV": {"r²SCAN": 1.48, "HSE06": 1.51, "PBEsol": 1.36}, "initial-state_part_in_r²SCAN_eV": 2.32, "final-state_part_in_r²SCAN_eV": -0.84}], "in_r²SCAN": {"bader_charge_without_and_with_the_hole_e": [-1.32, -1.21], "species'_gain_of_bader_electrons_with_the_hole": 0.14, "correction_for_the_hole's_images_already_included_eV": 2.23}}, {"line": "C 1s", "atom": "C3", "which_is": "C in IMe, bonded to 3 H and N", "atoms_like_it_with_itself": 2, "bond_lengths_ang": {"H": [1.08, 1.09, 1.09], "N": [1.46]}, "height_over_the_clean_face's_outermost_heavy_atom_ang": -1.0, "binding_energy_eV": {"r²SCAN": 292.32, "HSE06": 292.35, "PBEsol": 292.21}, "shifts": [{"from": "free IMe's C bonded to 3 H and N", "eV": {"r²SCAN": 0.56, "HSE06": 0.58, "PBEsol": 0.48}, "initial-state_part_in_r²SCAN_eV": 1.43, "final-state_part_in_r²SCAN_eV": -0.87}], "in_r²SCAN": {"bader_charge_without_and_with_the_hole_e": [0.29, -0.75], "species'_gain_of_bader_electrons_with_the_hole": 0.1, "correction_for_the_hole's_images_already_included_eV": 2.21}}, {"line": "C 1s", "atom": "C4", "which_is": "C in IMe, bonded to H, C and N", "atoms_like_it_with_itself": 2, "bond_lengths_ang": {"H": [1.08], "C": [1.35], "N": [1.37]}, "height_over_the_clean_face's_outermost_heavy_atom_ang": 0.0, "binding_energy_eV": {"r²SCAN": 292.02, "HSE06": 292.09, "PBEsol": 292.01}, "shifts": [{"from": "free IMe's C bonded to H, C and N", "eV": {"r²SCAN": 1.13, "HSE06": 1.14, "PBEsol": 1.05}, "initial-state_part_in_r²SCAN_eV": 1.84, "final-state_part_in_r²SCAN_eV": -0.71}], "in_r²SCAN": {"bader_charge_without_and_with_the_hole_e": [0.45, -0.79], "species'_gain_of_bader_electrons_with_the_hole": 0.13, "correction_for_the_hole's_images_already_included_eV": 2.27}}, {"line": "Si 2p3/2", "atom": "Si5", "which_is": "surface Si bonded to 4 O, and to C of the species", "atoms_like_it_with_itself": 1, "bond_lengths_ang": {"O": [1.68, 1.69, 1.7, 1.72], "species C": [2.01]}, "height_over_the_clean_face's_outermost_heavy_atom_ang": -2.9, "binding_energy_eV": {"r²SCAN": 108.92, "HSE06": 109.0, "PBEsol": 108.67}, "shifts": [{"from": "the substrate's own line", "eV": {"r²SCAN": -0.59, "HSE06": -0.57, "PBEsol": -0.58}, "initial-state_part_in_r²SCAN_eV": -0.19, "final-state_part_in_r²SCAN_eV": -0.4}], "in_r²SCAN": {"bader_charge_without_and_with_the_hole_e": [3.19, 3.19], "correction_for_the_hole's_images_already_included_eV": 2.1}}], "agreement_of_the_functionals": {"shifts_whose_sign_they_agree_on": 5, "shifts_whose_sign_they_disagree_on": 0, "their_mean_span": "0.09 eV, or 8% of the shifts' mean size"}, "clean_face's_top_atoms'_binding_energies_in_r²SCAN_eV": ["Si bonded to F and 3 O, 1.6 Å deep: 109.78", "Si bonded to 2 F and 2 O, 1.5 Å deep: 110.30", "Si bonded to 4 O, 2.1 Å deep: 109.64"], "structure": {"about": "In Å, with z along the outward normal. The atoms with lines are numbered, and the rest of the species and the slab's nearest atoms follow.", "cell_ang": [[12.048, 0.0, 0.0], [-0.184, 12.041, 0.0], [0.0, 0.0, 21.0]], "atoms": ["C1 0.00 0.00 0.00", "N2 -0.33 -1.16 0.62", "C3 -1.54 -1.96 0.47", "C4 1.63 -0.60 1.44", "Si5 -1.09 0.85 -1.45", "C 2.02 1.48 0.18", "N 1.20 0.34 0.53", "C 0.66 -1.54 1.50", "H 2.51 1.85 1.08", "H 2.78 1.18 -0.54", "H 1.38 2.25 -0.24", "H 2.57 -0.52 1.94", "H 0.57 -2.44 2.09", "H -1.29 -2.92 0.02", "H -1.98 -2.12 1.45", "H -2.25 -1.44 -0.16", "O -2.64 0.77 -0.83", "O -0.95 -0.68 -2.17", "O -0.68 2.36 -0.79", "O -1.08 1.60 -3.00", "O 1.35 4.16 -1.71", "O 3.77 2.86 -2.10", "O -0.78 -3.24 -2.51", "F 4.52 -2.16 1.39", "F -3.60 -4.18 1.08", "F 4.89 0.67 0.98", "O -4.04 -3.22 -1.26", "F -3.11 0.39 1.72", "O 5.35 0.85 -1.55", "O 1.54 1.90 -3.03", "Si 2.32 3.28 -2.69", "Si 0.17 1.87 -3.95", "Si -3.27 1.40 0.52", "Si -1.58 3.51 -0.17", "O -0.49 4.63 0.27", "Si 0.69 5.23 -0.67", "Si -1.43 -1.86 -3.11", "O -3.05 -1.88 -3.21", "Si 5.02 1.97 -2.67", "Si -0.68 -4.85 -2.51"]}, "run_times": ["the ground state of a slab in VASP, in PBEsol and then r²SCAN and then HSE06, with its answer to a field (110 atoms): 922 s on 16 vCPUs (AMD EPYC).", "a core hole of a slab in VASP, in PBEsol and then r²SCAN and then HSE06, 5 runs (110 atoms): 525 to 945 s each on 16 vCPUs (AMD EPYC, Intel Xeon)."]}